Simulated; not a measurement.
{"formula": "Sc2CoAg", "space_group": "P4/mmm", "property": "optical response and colour of a metal", "method": {"name": "r²SCAN", "program": "dft", "known_error": "In our tests on 21 metals, its reflectance near 633 nm missed the measured one by 4 percentage points in the median, but by 19 to 28 in copper, TiN and AuAl₂, and in an earlier test by 38 in VN."}, "notes": ["The spectrum is that of independent particles, without local fields or spin–orbit coupling. The free electrons' damping isn't calculated, but taken as 0.1 eV. The transitions between bands are smeared by 0.1 eV, and their lifetimes, which would smooth peaks and dips, are left out.", "A reflectance is a flat surface's at normal incidence, and the colour is that of its mirror reflection in daylight. They and ε are means over polarisations. The film is free-standing and has that mean ε, and the sunlight is AM1.5G. The sphere is far smaller than the wavelength, and a value for a range is a mean over photon energy. The dip is the lowest clear local minimum from 390 to 750 nm, and its place is only rough.", "r²SCAN puts the filled d bands of Ag too high, so any transitions from them begin too low, in a true metal by some tenths of an eV. These are the figures of the magnetic order that is given, and can change much with that order. The plasma energy and colour can be far off if the moments are false.", "The lowest plasmon is taken as the first energy at which ε₁ rises through zero with an ε₂ under 2, or under 5 if that zero is sharp. The strongest peak of energy loss can lie far higher. Over 8 eV ε₁ often grazes zero, so the plasmon can be many eV wide, and another zero could have counted. Its energy hasn't been tested against measurement.", "The remaining notes are on the crystal's structure and ground state.", "r²SCAN can give a metal moments that are too large, or that the real one lacks, and can choose the wrong order."], "structure": {"cell": {"a": 3.202, "c": 6.936}, "sites": [["Sc", "2g", 0, 0, 0.2201], ["Co", "1c", 0.5, 0.5, 0], ["Ag", "1d", 0.5, 0.5, 0.5]], "relaxed_in": "r²SCAN", "starting_structure": "a calculated one from the Alexandria database"}, "values": {"unscreened_plasma_energy_of_free_electrons_eV": 4.38, "least_unscreened_plasma_energy_over_polarisations_eV": 3.15, "polarisation_of_plasmon_and_onset": "across c", "lowest_plasmon_eV": 12.13, "interband_onset_eV": null, "reflectance_percent": {"450 nm": 43, "550 nm": 44, "633 nm": 47, "650 nm": 46}, "permittivity_at_633_nm": {"ε1": 0.73, "ε2": 13}, "dip_in_reflectance": {"wavelength_nm": 520, "reflectance_percent": 40}, "interband_ε2": {"0.5 eV": 34, "0.75 eV": 42, "1 eV": 22, "1.25 eV": 15, "1.5 eV": 14, "2 eV": 13, "3 eV": 11, "5 eV": 6.1}, "colour_CIELAB": {"L*": 72, "a*": 3, "b*": 1, "C*": 3}, "sunlight_absorbed_by_an_opaque_piece_percent": 45, "daylight_through_a_10_nm_film_percent": 36, "width_of_hyperbolic_range_eV": 0.07, "absorption_of_a_small_sphere_in_water_um2_per_um3": {"400 to 700 nm": 19, "700 to 1350 nm": 8.6}, "mean_interband_ε2_from_800_to_2500_nm": 26}, "ground_state": {"method": "r²SCAN", "program": "dft", "energy_above_hull_meV_per_atom": 0, "magnetic_order": "antiferromagnetic"}, "notes_on_the_results": {"notes": ["The free electrons' plasma energy is 4.38 eV (4.9 across c and 3.2 along c). The plasmon is given for light polarised across c, where the crystal conducts best. That polarisation's ε₁ first rises through zero at 1.47 eV, but with an ε₂ of 14 that is too damped to count as a plasmon. The lowest zero that is sharp, or has little loss, is the plasmon at 12.13 eV.", "Up to 8 eV, the mean ε₂ of the transitions between bands has a local peak of 14 at 3.4 eV. For light polarised across c, the ε₂ of the transitions between bands is already over 1 at 0.3 eV, the lowest energy that is looked at, so no onset is given. A clear window, in which it stays under 1 just above the plasmon, is looked for only where the plasmon lies under 5 eV.", "At 633 nm, by axis, ε is 2.0 + 14i across c and −1.8 + 13i along c. Depending on the polarisation, it reflects 45% across c and 49% along c, a contrast of 4 points.", "The absorption of a small sphere of it in water has no strong, clear peak between 0.5 and 5 eV, but rises to 79 μm² per μm³ by 5 eV. The sphere's plasmon needs ε₁ near −3.5 and a small ε₂.", "From 0.49 eV to 0.56 eV the crystal is hyperbolic: ε₁ is negative for one polarisation and positive for another, and in both larger in size than ε₂. The loss matters least at 0.52 eV, where ε is −97 + 46i across c and 53 + 46i along c. Its lower end is set by the positive ε₁, and just beyond it ε is 36 + 38i along c. Its upper end is set by the positive ε₁, and just beyond it ε is 65 + 71i along c."]}, "run_times": {"this_property": ["r²SCAN single point with independent-particle optics (8 atoms, 1,452 k-points, 363-point k-mesh for the optics, 133 bands, k·p interpolation between the k-points, spin-polarised): 55 s on 16 vCPUs (AMD EPYC)."]}}